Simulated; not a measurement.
{"formula": "KTlF4", "space_group": "P3_1", "property": "refractive index and optical absorption", "method": {"name": "r²SCAN by independent particles, moved to HSE06's gap, without excitons, local fields, phonons or spin–orbit coupling", "program": "dft", "known_error": "In our tests on 54 crystals with direct gaps over 1.2 eV, it missed the refractive index measured below the gap by 3% on average, while Abbe numbers were about a quarter too high, and absorption near the edge was often only half the measured."}, "notes": ["If p, d or f levels of Tl form a band edge, spin–orbit coupling mixes them, which can brighten a weak or forbidden transition, though not one that parity forbids.", "The onsets rest on HSE06's gap, which is too narrow in such halides, and leave out excitons, which lower a real edge and so take back part of that error. In our tests on five, that gap lay from 1.5 eV under the measured edge of absorption to 0.3 above it.", "The remaining notes are on the crystal's structure and ground state.", "The gap of a halide in r²SCAN is typically 25 to 35% too narrow, by our tests."], "structure": {"cell": {"a": 8.067, "c": 10.193}, "sites": [["K", "3a", 0.0103, 0.1774, 0], ["K", "3a", 0.4999, 0.1488, 0.9761], ["Tl", "3a", 0.1533, 0.494, 0.6491], ["Tl", "3a", 0.3414, 0.3097, 0.319], ["F", "3a", 0.005, 0.6138, 0.7615], ["F", "3a", 0.0547, 0.1909, 0.2593], ["F", "3a", 0.077, 0.7316, 0.1989], ["F", "3a", 0.1296, 0.639, 0.4607], ["F", "3a", 0.2176, 0.0122, 0.4141], ["F", "3a", 0.2111, 0.6016, 0.9804], ["F", "3a", 0.4635, 0.1418, 0.2284], ["F", "3a", 0.5351, 0.1602, 0.7224]], "relaxed_in": "r²SCAN", "starting_structure": "a calculated one from the Materials Project"}, "values": {"refractive_index_at_long_wavelengths": 1.57, "electronic_permittivity": 2.47, "refractive_index_at_589_nm": 1.59, "refractive_index_at_589_nm_by_polarisation": {"across c": 1.6, "along c": 1.57}, "birefringence_at_long_wavelengths": 0.026, "birefringence_at_589_nm": 0.028, "abbe_number": 36, "onset_of_direct_absorption_at_1_per_μm_eV": 4.72, "onset_above_band_gap_eV": 0.36, "onset_of_direct_absorption_at_10_per_μm_eV": 5.19, "direct_absorption_at_589_nm_per_μm": 0, "efficiency_of_an_ideal_solar_cell_0.5_μm_thick_by_direct_absorption_percent": 0.0}, "ground_state": {"method": "r²SCAN", "program": "dft", "energy_above_hull_meV_per_atom": 0, "magnetic_order": "none"}, "notes_on_the_results": {"notes": ["Every transition is moved up by 1.20 eV, which makes the least direct gap 4.40 eV, as in HSE06. The band gap in HSE06 is 4.36 eV, and without phonons nothing is absorbed between the two.", "The transition across r²SCAN's least direct gap, at Γ, is weak: its Kane energy 2|p|²/m is 0.07 eV, as a mean over polarisations (0.06 across c and 0.09 along c). That is summed over the 3 transitions within about 0.03 eV of the lowest. The first transition at that point whose mean Kane energy is 1 eV or more lies 2.43 eV higher.", "Direct absorption that is under 1 per μm, but can still matter in a thick piece, begins at the least direct gap of 4.40 eV.", "The polarisations' onsets lie close together: their spread, from where one reaches 1 per μm to where all do, is 0.02 eV.", "Up to 11 eV, the mean ε₂, smoothed by 0.1 eV, has peaks of 1.7 at 7.5 eV and 1.5 at 8.6 eV."]}, "run_times": {"this_property": ["HSE06 single point with band energies (36 atoms, 12 k-points, bands at 2 k-points): 59 s on 16 vCPUs (AMD EPYC).", "r²SCAN single point with independent-particle optics (36 atoms, 36 k-points, 268 bands, k·p interpolation between the k-points): 46 s on 16 vCPUs (Intel Xeon).", "r²SCAN single point with independent-particle optics (36 atoms, 36 k-points, 1 k-point for the optics, 59 empty bands): 26 s on 16 vCPUs (AMD EPYC).", "Together these used 35 vCPU-minutes."]}}